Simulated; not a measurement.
{"material": "amorphous Hf₀.₉Si₀.₁O₂ on Si", "family": "amorphous insulators on silicon, germanium and other cubic channels", "design": {"channel": "Si", "host": "Hf", "guest": "Si", "share": 0.1, "nitrogen": 0}, "what": "one cell of amorphous Hf₀.₉Si₀.₁O₂", "formula": "Hf30O66Si3", "method": "Quenched from the melt with the learned potential PET-MAD, which also gave the vibrations, and relaxed with its cell in r²SCAN (our DFT code). The gap with vibrations is from one snapshot, so its difference from the gap at rest is noisy. A gap is at Γ. It passes over one filled level for every 20 anions, and up to as many empty ones that are spread over fewer than ten atoms. The optical permittivity is from r²SCAN in VASP.", "check_against_measurements": {"summary": "This method failed its check, against internal photoemission from one group on 12 channels and photoemission from seven groups on silicon. Between channels, a change in the insulator's conduction edge over the channel's valence edge was 0.68 eV off (root mean square), where 0.5 was allowed and predicting no change gives 0.70. A change of insulator was 0.69 eV off for electrons, against 0.64, and 0.87 for holes, against 0.92. Without silica, both were about twice as far off as predicting no change. Against internal photoemission, the conduction edges of insulators other than silica lay 0.5 eV too low on silicon, on average, and 0.5 eV too high on germanium. Barriers for holes were 0.7 eV too high on average, and Al₂O₃'s and HfO₂'s on silicon 0.9 to 2.3 eV too high. Nine of the alloy channels weren't compared, SiGe among them. The channel's gap, which the barrier for electrons subtracts, is unchecked, as are the density, the permittivity and the bonds.", "properties": {}}, "caveats": ["By our own rule, a cell is partly crystallised if its cations' strongest Bragg peak is over half a perfect crystal's. Glassy ones have 0.15 to 0.4 of it, and some lie between.", "The hybrid's gaps of these glasses can miss those of real films by about 2 eV either way. Silica's is 9.9 eV against a measured 8.9 (Afanas'ev and Stesmans, 2000)."], "quench_ps": 14.4, "partly_crystallised": false, "density_g_cm3": 8.299, "optical_permittivity_zz": 3.872, "gap_ev": {"r2scan": 4.835, "hse06": 5.927, "dielectric_dependent_pbe0": 6.763, "dielectric_dependent_pbe0_with_vibrations": 6.502}, "cations": {"Hf": {"anions_around": 6.333, "median_bond_angstrom": 2.093}, "Si": {"anions_around": 4.0, "median_bond_angstrom": 1.634}}, "largest_force_left_ev_angstrom": 0.038, "structure_from_learned_potential": {"lattice_angstrom": [[10.915, 0.0, 0.0], [0.0, 10.915, 0.0], [0.0, 0.0, 10.915]], "sites_fractional": [["O", 0.4997, 0.9457, 0.5412], ["Hf", 0.0821, 0.3927, 0.5691], ["Hf", 0.0331, 0.0891, 0.3128], ["Hf", 0.8272, 0.2464, 0.6184], ["O", 0.5902, 0.0778, 0.3063], ["O", 0.9793, 0.5313, 0.3031], ["O", 0.3958, 0.8636, 0.3121], ["Hf", 0.8648, 0.8499, 0.1755], ["Hf", 0.1646, 0.3381, 0.0149], ["Si", 0.6403, 0.4106, 0.7963], ["O", 0.6606, 0.1862, 0.0397], ["O", 0.9119, 0.2169, 0.2426], ["Hf", 0.4085, 0.0414, 0.2605], ["Hf", 0.7405, 0.1268, 0.2068], ["O", 0.1479, 0.0551, 0.7047], ["O", 0.83, 0.8841, 0.873], ["O", 0.9757, 0.7331, 0.1026], ["O", 0.9079, 0.3642, 0.4833], ["Hf", 0.6466, 0.6775, 0.6464], ["O", 0.0779, 0.8307, 0.6951], ["Hf", 0.9925, 0.6478, 0.6977], ["Hf", 0.3493, 0.3225, 0.7723], ["O", 0.0876, 0.9678, 0.9014], ["O", 0.3003, 0.8864, 0.7941], ["O", 0.8405, 0.0008, 0.3066], ["O", 0.9448, 0.7752, 0.533], ["O", 0.3855, 0.1607, 0.4239], ["O", 0.9004, 0.6455, 0.873], ["O", 0.1428, 0.7475, 0.3395], ["Hf", 0.85, 0.3951, 0.2761], ["O", 0.0281, 0.9759, 0.4537], ["O", 0.0108, 0.2417, 0.6611], ["Hf", 0.1838, 0.9904, 0.0754], ["O", 0.7183, 0.835, 0.5903], ["O", 0.5361, 0.3105, 0.8389], ["O", 0.1482, 0.1566, 0.0138], ["O", 0.5894, 0.0032, 0.8291], ["Hf", 0.1061, 0.6672, 0.0055], ["O", 0.0583, 0.4893, 0.9925], ["O", 0.8193, 0.6027, 0.6176], ["O", 0.647, 0.2741, 0.5648], ["O", 0.5406, 0.4736, 0.1323], ["Hf", 0.8781, 0.6224, 0.4373], ["O", 0.2652, 0.944, 0.514], ["O", 0.1549, 0.6683, 0.827], ["O", 0.23, 0.6048, 0.1318], ["Hf", 0.0396, 0.1601, 0.8312], ["O", 0.745, 0.7336, 0.0492], ["O", 0.461, 0.3939, 0.3752], ["Hf", 0.8343, 0.9194, 0.4819], ["O", 0.1853, 0.3684, 0.1968], ["O", 0.3627, 0.6303, 0.3186], ["Hf", 0.5155, 0.312, 0.0501], ["O", 0.7798, 0.3592, 0.7746], ["O", 0.4238, 0.6825, 0.96], ["O", 0.1386, 0.2115, 0.4251], ["O", 0.2121, 0.4429, 0.4236], ["O", 0.5413, 0.6986, 0.1799], ["O", 0.5536, 0.6642, 0.4743], ["Hf", 0.7401, 0.0447, 0.9087], ["O", 0.8551, 0.1263, 0.7966], ["O", 0.375, 0.9627, 0.1007], ["O", 0.6677, 0.7019, 0.8395], ["O", 0.8223, 0.7709, 0.3361], ["O", 0.4798, 0.7652, 0.6912], ["Hf", 0.3602, 0.7498, 0.1576], ["Hf", 0.2852, 0.302, 0.3306], ["Hf", 0.333, 0.6762, 0.7734], ["Si", 0.1565, 0.9238, 0.7773], ["O", 0.2759, 0.715, 0.5834], ["Hf", 0.884, 0.4407, 0.9313], ["O", 0.814, 0.0882, 0.5399], ["O", 0.2166, 0.8113, 0.0466], ["Hf", 0.539, 0.557, 0.3164], ["O", 0.0262, 0.9641, 0.1712], ["Hf", 0.2474, 0.1247, 0.5615], ["O", 0.7699, 0.9854, 0.0847], ["Hf", 0.5877, 0.6255, 0.0149], ["O", 0.2544, 0.309, 0.6087], ["O", 0.3466, 0.5014, 0.7553], ["Hf", 0.563, 0.2431, 0.4155], ["O", 0.6716, 0.4751, 0.9312], ["O", 0.4245, 0.2286, 0.189], ["O", 0.0206, 0.4731, 0.7278], ["O", 0.688, 0.2921, 0.2878], ["O", 0.7312, 0.5279, 0.3523], ["O", 0.0537, 0.5845, 0.5268], ["Hf", 0.4161, 0.793, 0.4861], ["O", 0.2183, 0.0815, 0.2476], ["O", 0.8338, 0.4358, 0.1036], ["O", 0.3498, 0.3445, 0.974], ["Hf", 0.4606, 0.9645, 0.7145], ["Hf", 0.1282, 0.8192, 0.5037], ["Hf", 0.1656, 0.572, 0.3038], ["O", 0.1799, 0.2896, 0.8301], ["O", 0.5929, 0.5043, 0.6964], ["O", 0.3836, 0.1329, 0.6968], ["O", 0.9684, 0.2837, 0.9495], ["Si", 0.7929, 0.748, 0.9065]]}, "structure_after_r2scan": {"lattice_angstrom": [[10.849, -0.113, -0.052], [-0.113, 11.191, -0.019], [-0.052, -0.019, 10.705]], "sites_fractional": [["O", 0.5061, 0.9334, 0.5201], ["Hf", 0.077, 0.3919, 0.5752], ["Hf", 0.0273, 0.0885, 0.3116], ["Hf", 0.8271, 0.2374, 0.62], ["O", 0.5865, 0.0828, 0.3089], ["O", 0.9779, 0.5297, 0.3003], ["O", 0.3923, 0.8602, 0.2972], ["Hf", 0.8625, 0.8533, 0.1723], ["Hf", 0.161, 0.3392, 0.0168], ["Si", 0.6442, 0.4143, 0.7935], ["O", 0.6539, 0.1791, 0.0366], ["O", 0.9071, 0.2145, 0.2405], ["Hf", 0.4018, 0.0403, 0.2688], ["Hf", 0.7362, 0.1236, 0.2061], ["O", 0.1425, 0.0543, 0.7078], ["O", 0.8283, 0.887, 0.8776], ["O", 0.9771, 0.7387, 0.1042], ["O", 0.9094, 0.3537, 0.4836], ["Hf", 0.6474, 0.6779, 0.6454], ["O", 0.0785, 0.8319, 0.6969], ["Hf", 0.9945, 0.6499, 0.6943], ["Hf", 0.3514, 0.3243, 0.7732], ["O", 0.0918, 0.9671, 0.9061], ["O", 0.3023, 0.8878, 0.7914], ["O", 0.8366, 0.0005, 0.3094], ["O", 0.9522, 0.7724, 0.5284], ["O", 0.3815, 0.1655, 0.4285], ["O", 0.9033, 0.6554, 0.8711], ["O", 0.1456, 0.745, 0.3449], ["Hf", 0.8506, 0.3896, 0.2725], ["O", 0.0327, 0.9792, 0.4573], ["O", 0.0123, 0.2413, 0.6673], ["Hf", 0.187, 0.9942, 0.0779], ["O", 0.7268, 0.8316, 0.5973], ["O", 0.5381, 0.3191, 0.8416], ["O", 0.1336, 0.1593, 0.0281], ["O", 0.5848, 0.9984, 0.8118], ["Hf", 0.1061, 0.6717, 0.0086], ["O", 0.0653, 0.4948, 0.9912], ["O", 0.8188, 0.6056, 0.6126], ["O", 0.6501, 0.2644, 0.5586], ["O", 0.5449, 0.4699, 0.1276], ["Hf", 0.8777, 0.6246, 0.4301], ["O", 0.2749, 0.9502, 0.5276], ["O", 0.1573, 0.6712, 0.8267], ["O", 0.2253, 0.6049, 0.1379], ["Hf", 0.0383, 0.1562, 0.839], ["O", 0.7459, 0.7336, 0.0507], ["O", 0.4617, 0.3991, 0.3826], ["Hf", 0.8387, 0.9156, 0.4853], ["O", 0.1887, 0.3734, 0.2015], ["O", 0.3663, 0.63, 0.3257], ["Hf", 0.5134, 0.3056, 0.059], ["O", 0.7796, 0.3572, 0.7691], ["O", 0.4241, 0.677, 0.9591], ["O", 0.1339, 0.2141, 0.4218], ["O", 0.2108, 0.4461, 0.434], ["O", 0.5453, 0.6888, 0.1815], ["O", 0.5621, 0.6649, 0.4683], ["Hf", 0.7292, 0.0405, 0.9066], ["O", 0.8513, 0.1267, 0.8047], ["O", 0.3743, 0.0089, 0.0924], ["O", 0.6666, 0.7048, 0.8385], ["O", 0.8217, 0.772, 0.3339], ["O", 0.4781, 0.7635, 0.6813], ["Hf", 0.3616, 0.7339, 0.1583], ["Hf", 0.2847, 0.3092, 0.3409], ["Hf", 0.3337, 0.6737, 0.7695], ["Si", 0.1591, 0.9258, 0.7791], ["O", 0.2725, 0.7153, 0.5784], ["Hf", 0.8917, 0.4446, 0.92], ["O", 0.8207, 0.0795, 0.5471], ["O", 0.2251, 0.8149, 0.0571], ["Hf", 0.545, 0.5512, 0.3157], ["O", 0.0199, 0.9656, 0.1692], ["Hf", 0.2381, 0.1284, 0.5636], ["O", 0.757, 0.9823, 0.0862], ["Hf", 0.591, 0.6218, 0.0121], ["O", 0.2536, 0.3078, 0.6083], ["O", 0.3417, 0.5012, 0.7573], ["Hf", 0.5589, 0.2458, 0.4077], ["O", 0.6867, 0.4861, 0.9233], ["O", 0.4233, 0.2362, 0.2051], ["O", 0.0126, 0.4762, 0.735], ["O", 0.6834, 0.2929, 0.275], ["O", 0.7324, 0.5228, 0.3503], ["O", 0.0483, 0.5769, 0.5258], ["Hf", 0.4191, 0.7801, 0.4742], ["O", 0.2125, 0.0658, 0.2601], ["O", 0.8425, 0.4312, 0.099], ["O", 0.3502, 0.3405, 0.9791], ["Hf", 0.453, 0.9654, 0.6924], ["Hf", 0.1334, 0.8296, 0.5046], ["Hf", 0.1625, 0.5715, 0.315], ["O", 0.1848, 0.2795, 0.8337], ["O", 0.5938, 0.5046, 0.6915], ["O", 0.3835, 0.1339, 0.6925], ["O", 0.9735, 0.2923, 0.9431], ["Si", 0.7941, 0.7517, 0.9061]]}, "run_times": ["r²SCAN and HSE06 on the channel's crystal in our DFT code (8 atoms): 26 s on 16 vCPUs (Intel Xeon).", "melt, quench and vibrations of the glass with PET-MAD, 6 runs (99 atoms): 1,576 to 2,757 s each on 4 vCPUs (AMD EPYC).", "r²SCAN relaxation of the glass in our DFT code, 6 runs (99 atoms): 158 to 299 s each on 16 vCPUs (AMD EPYC, Intel Xeon).", "levels of the glass in our DFT code, once with HSE06 and twice with dielectric-dependent PBE0, 6 runs (99 atoms): 419 to 753 s each on 16 vCPUs (AMD EPYC, Intel Xeon).", "melt and quench of the insulator on the channel with PET-MAD, 10 runs (218 atoms): 436 to 1,356 s each on 16 vCPUs (AMD EPYC, Intel Xeon).", "r²SCAN relaxation of the stack in our DFT code, 10 runs (218 atoms): 200 to 692 s each on 16 vCPUs (AMD EPYC, Intel Xeon)."]}